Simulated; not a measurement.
{"formula": "MgTaTeO6", "space_group": "P-31c", "property": "Bader charges", "method": {"name": "r²SCAN, with Bader's analysis of the density", "program": "our DFT code", "known_error": "In our tests on over 100 crystals, our DFT code's and VASP's mean charges of an element differed by 0.01 e in the median, and by about 0.3 e at most, in perchlorates, where our DFT code's match a calculation with all the electrons."}, "notes": ["A Bader charge is not an oxidation state: in a salt it's usually smaller, and in an alloy it also counts how the atoms share the space.", "Our own script averages the atoms' charges, and gives any maximum of the density on a bond between two like atoms of a non-metal or metalloid to those atoms.", "Electrons between the atoms, as in an electride, count as an atom's unless the density has a maximum there.", "The values leave out spin–orbit coupling.", "The remaining notes are on the crystal's structure and ground state.", "Without a U, r²SCAN can turn an insulating oxide or halide with moments into a metal.", "r²SCAN can give a metal moments that are too large, or that the real one lacks, and can choose the wrong order."], "caution": "The crystal's structure or ground state is in some doubt; see the notes after the results.", "structure": {"cell": {"a": 5.275, "c": 8.984}, "sites": [["Mg", "2b", 0, 0, 0], ["Ta", "2c", "1/3", "2/3", 0.25], ["Te", "2d", "2/3", "1/3", 0.25], ["O", "12i", 0.0063, 0.3514, 0.1322]], "relaxed_in": "r²SCAN", "starting_structure": "a calculated one from the Alexandria database"}, "values": {"mean_charges_e": {"Mg": 1.79, "Ta": 2.95, "Te": 2.86, "O": -1.27}, "mean_basin_volumes_Å3": {"Mg": 5.3, "Ta": 9.2, "Te": 10.9, "O": 13.8}}, "ground_state": {"method": "r²SCAN", "program": "our DFT code", "energy_above_hull_meV_per_atom": 220, "magnetic_order": "ferromagnetic", "kind_of_order_is_decided_in_this_method": false}, "notes_on_the_results": {"notes": ["The remaining notes are on the crystal's structure and ground state.", "The magnetic order is undecided, since a rougher run with opposed spins, which are slight within the atomic spheres, ended near or below parallel spins and wasn't followed up.", "By the formula's charges, its Te has a partly filled s shell, so in the real crystal those ions may split into two valences, and have no moments. In our tests the lowest forms of BaBiO₃, SrBiO₃ and BiO₂ had two Bi sites and no moments."]}, "run_times": {"this_property": ["Our DFT code, r²SCAN single point with Bader charges (18 atoms, 600 k-points, spin-polarised): 31 s on 16 vCPUs (Intel Xeon)."]}}